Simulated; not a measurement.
{"step": "CH3NH2* → CH3NH* + H*", "face": "ScSi(010)", "about": "Part of a network of reactions for the thermal atomic layer deposition of ScSi on itself. The slab was cut from the crystal at rev-vdW-DF2's lattice (a = 3.975, b = 9.870, c = 3.658 Å), and is 7.6 Å thick, with its lowest 50% of atoms held and Sc and Si outermost. In rev-vdW-DF2 it had the lowest surface energy of 26 endings of 9 low-index faces that aren't polar, each in its smallest cell, at chemical potentials midway between those of the film's equilibria with its two neighbouring solids. In rev-vdW-DF2's tests of this slab with Cl, CO and an adatom, a finer k-mesh than the energies' moved an energy of adsorption by up to 0.01 eV (0.6%), a wider cell (where the site was the same) by 0.007 eV (0.3%), and more held layers by 0.02 eV (1.1%), where the percentages are of those energies' mean size. Its low work function can bring the program's warning of density in the vacuum, but 7.5 Å more vacuum moved the energies of HN(CH₃)₂, CH₃ and Br by at most 0.001 eV (0.1% of their binding).", "method": "Plane-wave PAW DFT in our DFT code. rev-vdW-DF2 made the structures and vibrations, from starts that learned potentials proposed, and r²SCAN+rVV10, optB88-vdW and RPBE are single points on those structures. optB88-vdW is close kin to rev-vdW-DF2, so their agreement shows little, and RPBE has no dispersion, so it binds large fragments too weakly. A star marks what is adsorbed. Each fragment is alone in its cell on a clean face, where a film that grows is crowded and rough. Energies are electronic, with no zero-point energy unless they say so. The slab is Sc32Si32, with its lowest 32 atoms held, in a cell of 1.16 nm² by 25 Å, with a dipole correction. Its k-mesh is 2×2 shifted for structures and 3×3 for energies, which are extrapolated from a Gaussian smearing of 0.2 eV. Each energy had a search for lower electronic states. rev-vdW-DF2's also tested for a magnet, and the other methods have spin only where it found one. Wavenumbers are with the slab held still, so by the reduced mass the stretch of a bond to one of its atoms is too low, by up to about half where that atom is much the lighter. Reactants and products are each at their lowest found, and apart, from runs that aren't among those timed here. Free molecules and solids were relaxed in rev-vdW-DF2 too, in cells and meshes of their own, and each method has one cutoff for them and the slab. Atoms count as bonded within 1.22 times the sum of their covalent radii plus 0.1 Å, and hollows of different stacking aren't told apart.", "search": "The learned potential PET-MAD began 18 scans and 40 guesses with the bonds half made, and refined the lowest, which it also tried at 24 other places. Another learned potential climbed from 32 copies of the lowest tops. DFT tried 4 of the lowest paths, and a lower one may exist. Moves between sites and conformers are taken to be faster than the step. One calculator jumped between all these structures, which is the likely cause of any warning on its trajectory's energy.", "known_errors": ["Against 15 barriers of small molecules on Ru, Rh, Ir and NiAl, derived from measurements (three are those of functionals that match molecular beams, one of them RPBE), the mean absolute error was 0.41 eV (46% of the mean size) in rev-vdW-DF2, 0.50 (55%) in r²SCAN+rVV10, 0.35 (39%) in optB88-vdW and 0.16 (18%) in RPBE. On average rev-vdW-DF2 put the 7 from the gas 0.56 eV (77%) too low, the 5 splittings on the surface 0.29 eV (31%) too low and the 3 recombinations 0.28 eV (22%) too high. In rev-vdW-DF2, 29 differences between them of over 0.2 eV (0.87 on average) were 58% off, and 86% had the right sign. So rev-vdW-DF2 missed our pass mark (0.2 eV and 25%, with differences under 50% off and 85% right in sign). RPBE met it. Trends between faces are barely tested. No measured case had a halogen, a precursor or a large ligand, or was on Mo or a silicide.", "A random 162 steps were searched again on PET-MAD alone, about three times as hard and from another seed. In rev-vdW-DF2 its top was over 0.1 eV lower (about 14% of a typical barrier) in 24, and that much higher in 11. Only 10 of the lower ones were converged saddles that lead to the products, and those were at most 0.5 eV lower.", "As a test of the program alone, VASP made r²SCAN+rVV10 single points on the same structures for 1099 steps of smaller fragments without spin. Its barriers differed from our DFT code's by a mean 0.004 eV (0.6% of their mean size), and by at most 0.03."], "outcome": "The top is a saddle that was converged on DFT's forces, with a negative curvature along its mode. DFT relaxations from its two sides gave the structures before and after it. Those could stop at 0.05 eV/Å, so either may be a shelf and no true minimum.", "top_above_the_reactants_eV": {"rev-vdW-DF2": 0.99, "r²SCAN+rVV10": 1.05, "optB88-vdW": 1.01, "RPBE": 1.19, "range": "0.20 eV, 19% of their mean size (0.06 eV without RPBE)"}, "top_above_the_free_molecule_eV": {"rev-vdW-DF2": -0.18, "r²SCAN+rVV10": -0.18, "optB88-vdW": -0.2, "RPBE": 0.53, "range": "0.73 eV, 268% of their mean size (0.02 eV without RPBE)", "signs": "differ, but only by RPBE's"}, "reaction_energy_eV": {"rev-vdW-DF2": -0.58, "r²SCAN+rVV10": -0.61, "optB88-vdW": -0.67, "RPBE": -0.51, "range": "0.16 eV, 27% of their mean size (0.09 eV without RPBE)", "signs": "agree"}, "rates": {"about": "By transition-state theory, at kT/h over the highest in free energy of the top and the two sides, with no tunnelling, diffusion or count of equivalent paths. Where two fragments meet, a constant is per site, and is to be multiplied by both coverages. The adsorbate's atoms vibrate harmonically on a rigid slab, with imaginary modes and those under 50 cm⁻¹ raised to that, which understates the entropy of what is loosely bound.", "°C": [200, 300, 400], "forward": {"rev-vdW-DF2_zero_point_change_to_the_top_eV": -0.24, "rev-vdW-DF2_prefactor_over_the_top_at_300_°C_per_s": "7.4e+11", "log10_rate_constant_per_s": {"rev-vdW-DF2": [3.9, 5.3, 6.3], "r²SCAN+rVV10": [3.3, 4.8, 5.9], "optB88-vdW": [3.7, 5.1, 6.2], "RPBE": [1.7, 3.5, 4.8], "range": [2.2, 1.8, 1.5], "range_without_RPBE": [0.6, 0.5, 0.4]}}, "backward": {"rev-vdW-DF2_zero_point_change_to_the_top_eV": -0.04, "rev-vdW-DF2_prefactor_over_the_top_at_300_°C_per_s": "4.4e+12", "log10_rate_constant_per_s": {"rev-vdW-DF2": [-3.6, -0.7, 1.3], "r²SCAN+rVV10": [-4.6, -1.5, 0.6], "optB88-vdW": [-4.9, -1.8, 0.4], "RPBE": [-5.1, -2.0, 0.2], "range": [1.5, 1.3, 1.1], "range_without_RPBE": [1.3, 1.1, 0.9]}}, "from_the_gas": {"about": "Of an ideal gas that is trapped at every collision, and then either leaves or takes this step, on 15 sites a nm².", "collisions_per_site_and_s_at_10_Pa": [14000.0, 13000.0, 12000.0], "log10_chance_per_collision": {"rev-vdW-DF2": [-0.6, -1.1, -1.4], "r²SCAN+rVV10": [-0.6, -1.1, -1.4], "optB88-vdW": [-0.5, -0.9, -1.2], "RPBE": [-8.1, -7.3, -6.7], "range": [7.6, 6.4, 5.5], "range_without_RPBE": [0.1, 0.2, 0.2]}}}, "in_rev-vdW-DF2": {"apart": {"CH3NH2*": "N to 1 Sc", "CH3NH*": "N to 2 Sc", "H*": "H to 2 Sc"}, "along_the_path": {"before": {"eV_against_the_top_on_the_structures_mesh": -0.99, "parting_N5–H7_Å": 1.03, "bonded": "N to 1 Sc"}, "top": {"eV_against_the_top_on_the_structures_mesh": 0.0, "parting_N5–H7_Å": 1.55, "bonded": "N to 1 Sc; H to 1 Sc and 1 Si"}, "after": {"eV_against_the_top_on_the_structures_mesh": -0.65, "parting_N5–H7_Å": 2.71, "bonded": "C to 1 Sc; N to 1 Sc; H to 2 Sc and 1 Si"}}, "at_the_top": {"bonds_to_the_slab_Å": {"N5–Sc(s)": [2.17], "H7–Si(s)": [1.86], "H7–Sc(s)": [2.07]}, "own_bonds_Å": {"C1–H2": 1.13, "C1–H3": 1.1, "C1–H4": 1.11, "C1–N5": 1.45, "N5–H6": 1.02}, "bader_charge_e": -0.7, "bader_charges_e": {"C1": 0.3, "H2": -0.06, "H3": 0.02, "H4": -0.03, "N5": -1.1, "H6": 0.33, "H7": -0.16}, "work_function_eV": {"clean": 2.93, "with_it": 2.75}, "d_band_centre_of_the_bonded_atoms_when_clean_eV": 1.38, "largest_move_of_a_slab_atom_Å": 0.12, "wavenumbers_cm-1": "1059i 87 122 209 281 287 374 516 809 1008 1049 1096 1137 1277 1355 1416 1472 2576 2800 2971 3402", "structure_Å": "C1 0.00 0.00 2.50; H2 -0.13 1.02 2.03; H3 0.03 0.19 3.59; H4 1.00 -0.41 2.22; N5 -1.05 -0.90 2.09; H6 -1.77 -0.99 2.82; H7 -1.81 -0.03 1.06; Sc(s) -1.23 -1.78 0.12; Si(s) -1.45 0.92 -0.50"}}, "notes": ["No barrier was sought between the gas and its adsorbed state."], "run_times": ["a search for a fragment's poses with the learned potential PET-MAD (71 atoms): 123 s on 16 vCPUs (Intel Xeon).", "a search for a step's saddles with the learned potential PET-MAD (71 atoms): 582 s on 16 vCPUs (Intel Xeon).", "rev-vdW-DF2 search for a saddle and its ends in our DFT code, with the learned potential PET-MAD choosing the steps, 2 runs (71 atoms): 461 to 948 s each on 16 vCPUs (AMD EPYC).", "rev-vdW-DF2 relaxation of a slab in our DFT code (64 atoms): 66 s on 16 vCPUs (Intel Xeon).", "rev-vdW-DF2 single point on a slab in our DFT code, with a search for lower electronic states, 3 runs (64 to 71 atoms): 26 to 242 s each on 16 vCPUs (AMD EPYC, Intel Xeon).", "r²SCAN+rVV10 single point on a slab in our DFT code, with a search for lower electronic states, 2 runs (64 to 71 atoms): 99 to 257 s each on 16 vCPUs (AMD EPYC, Intel Xeon).", "optB88-vdW single point on a slab in our DFT code, with a search for lower electronic states, 2 runs (64 to 71 atoms): 34 to 64 s each on 16 vCPUs (AMD EPYC, Intel Xeon).", "RPBE single point on a slab in our DFT code, with a search for lower electronic states, 2 runs (64 to 71 atoms): 34 to 48 s each on 16 vCPUs (AMD EPYC, Intel Xeon).", "searches for saddles and their ends with a learned potential, and not DFT (71 atoms): 23 s on one shared H100.", "rev-vdW-DF2 force constants of an adsorbate by finite differences in our DFT code, 2 runs (71 atoms): 199 to 318 s each on 16 vCPUs (AMD EPYC)."]}